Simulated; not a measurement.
{"formula": "AuTeI", "space_group": "P2_1/c", "property": "the gap and the moments in a hybrid functional", "method": {"name": "a hybrid functional, starting from the crystal as relaxed in r²SCAN+rVV10", "program": "dft", "settings": {"hybrid": "r2SCAN0"}, "run_in": "r²SCAN0", "as_run": ["The DFT code calculated the crystal as relaxed in r²SCAN+rVV10, with no atom moved, in r²SCAN0, which has 25% exact exchange at every range, with the rest of exchange and correlation from r²SCAN."], "in_general": "Bands and any moments are made self-consistent in the hybrid from the ground state's magnetic order, with atoms held and without spin–orbit coupling. The less a crystal screens, the more exact exchange it needs. In our tests against 125 nonmagnetic solids' measured gaps, HSE06 was mostly nearer where PBE0 gave under 5 eV, which averaged 0.5 too wide. PBE0 was nearer above. Beyond 6.5 eV both fell short. The DFT code gives the levels and the moments, and our own scripts find the band edges among them.", "caveats": ["Spin–orbit coupling, which is left out, may narrow this gap. In our tests on 207 iodides, pooled over methods from PBE and r²SCAN to hybrids and G₀W₀, it took 0.2 eV off the gap in the median, and up to 0.5."]}, "notes": ["The DFT code calculated the crystal as relaxed in r²SCAN+rVV10, with no atom moved, in r²SCAN0, which has 25% exact exchange at every range, with the rest of exchange and correlation from r²SCAN."], "structure": {"cell": {"a": 7.282, "b": 7.672, "c": 7.309, "beta": 105.5}, "sites": [["Au", "4e", 0.0312, 0.1372, 0.2663], ["Te", "4e", 0.1764, 0.634, 0.9862], ["I", "4e", 0.3214, 0.0899, 0.1063]], "relaxed_in": "r²SCAN+rVV10", "starting_structure": "a measured one from the Crystallography Open Database"}, "values": {"band_gap_by_r²SCAN0_in_eV": 2.09}, "notes_on_the_results": {"notes": ["Band gap (r²SCAN0): 2.09 eV, indirect, from Γ to a point near k = (0, 0.4, 0). The least direct gap is 2.14 eV, at a point near k = (0, 0.4, 0). Spin–orbit coupling, which is left out, may narrow this gap. In our tests on 207 iodides, pooled over methods from PBE and r²SCAN to hybrids and G₀W₀, it took 0.2 eV off the gap in the median, and up to 0.5. r²SCAN+rVV10's own gap is 1.05 eV, from a point near k = (0.17, 0, 0.17) to a point near k = (0, 0.4, 0), and its least direct gap is 1.12 eV. Here k is in the reciprocal axes of the conventional cell."]}, "run_times": {"this_calculation": ["r²SCAN0 single point with band energies (12 atoms, 40 k-points, bands at 10 k-points): 60 s on 32 vCPUs (AMD EPYC)."]}}